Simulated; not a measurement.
{"title": "Cu dissolved in NbAl₃", "series": ["Cu in intermetallic compounds, on a host atom's site", "Guests in NbAl₃, on the Al site", "Guests in NbAl₃, on the Nb site"], "method": "Plane-wave PAW DFT in our DFT code, in a neutral periodic cell of the ideal crystal, of fixed size, at 0 K, with no zero-point energy or spin–orbit coupling. The learned potential PET-OMat-S 1.0 proposed starting structures, and gives none of the values. r²SCAN relaxed them with quicker settings: a 2×2×2 k-mesh, a smearing of 0.2 eV, coarser grids, larger cores for a host's late metals, and plane waves that fade out around 390 eV. r²SCAN's energies are single points at those structures, on a 6×6×5 mesh (interpolated from a coarser one) with that cutoff at 450 eV and a search for lower electronic and magnetic states, and are extrapolated from a smearing of 0.1 eV to none. PBEsol, RPBE and optB86b-vdW gave single points on the coarse mesh, with spin only where r²SCAN has moments and with those structures stretched to each one's own lattice, and take r²SCAN's correction for the mesh.", "definitions": "A solution energy is that of putting one guest atom in the crystal, and is positive where that costs energy. The guest comes from face-centred cubic Cu. A removed host atom goes to a reservoir at either of two limits. Each is where the host meets that pure element (body-centred cubic Nb; face-centred cubic Al) or, if that comes first, where the other element's vacancies cost nothing. Each method has its own limits, which are named as in r²SCAN. These are outer bounds, which ignore antisites, the host's other compounds and any that the guest would form. A relaxation volume is by how much the defect would swell the crystal at a fixed shape (which the bulk modulus also assumes), from the cell's pressure. The strain energy is roughly what that swelling would take off the solution energy, and hasn't been taken off. A route's highest saddle includes the making of any vacancy, and so is its activation energy in equilibrium, along its easiest direction. Routes and sites that aren't listed aren't compared, and may be lower.", "known_errors": "These solution energies haven't been checked against measurements. In compounds, activation energies were on average 51% off the measured ones, and 9 of 10 were too high. That misses our mark for the values. In tests, a final mesh 1.6 times as dense moved 9 solution energies by 0.03 eV on average (0.9% of their size, and 0.06 eV at most). Cells of twice the size moved 15 solution energies by 0.05 eV on average (1.4% of their size, and 0.19 eV at most). VASP in our DFT code's place moved 9 solution energies by 0.01 eV on average (0.3% of their size, and 0.03 eV at most).", "host": {"name": "NbAl₃", "structure": "TiAl₃ type", "space_group": "I4/mmm (139)", "r²SCAN lattice constants, Å": [3.835, 3.835, 8.579], "r²SCAN bulk modulus, GPa": 136, "supercell": "108 sites, at least 11.5 Å from their images", "formation energy, eV per atom": {"r²SCAN": -0.48, "PBEsol": -0.42, "RPBE": -0.42, "optB86b-vdW": -0.42}, "r²SCAN mean Bader charges, e": {"Nb": -0.58, "Al": 0.19}, "r²SCAN chemical potentials, in eV from the pure elements'": {"Nb-rich": {"Nb": 0.0, "Al": -0.64}, "Al-rich": {"Nb": -1.93, "Al": 0.0}}}, "sites": {"on the Nb site": {"solution energy, eV": {"against pure Nb": {"r²SCAN": 2.55, "PBEsol": 2.24, "RPBE": 2.15, "optB86b-vdW": 2.23}, "Nb-rich": {"r²SCAN": 2.55, "PBEsol": 2.24, "RPBE": 2.15, "optB86b-vdW": 2.23}, "Al-rich": {"r²SCAN": 0.63, "PBEsol": 0.55, "RPBE": 0.47, "optB86b-vdW": 0.55}}, "agreement": "r²SCAN, PBEsol, RPBE and optB86b-vdW put its value against pure Nb from 2.15 to 2.55 eV, a spread of 16% of r²SCAN's value.", "in r²SCAN": {"guest's nearest atoms' distances, Å": {"Al": [2.65, 2.67, 2.67, 2.68, 2.87, 2.88, 2.88, 2.89, 2.89, 2.9, 2.9, 2.9]}, "guest's Bader charge, e": -0.73, "guest's Bader volume, Å³": 17.2, "guest's moment, μB": 0.0, "relaxation volume, Å³": -2.2, "those distances in the perfect crystal, Å": {"Al": [2.71, 2.71, 2.71, 2.71, 2.88, 2.88, 2.88, 2.88, 2.88, 2.88, 2.88, 2.88]}, "guest's distance from the site, Å": 0.02, "largest move of a host atom, Å": 0.05, "strain energy of the fixed cell, eV": 0.0, "atoms around the guest (x y z from it, Å)": "Al -1.88 -1.87 -0.01; Al 1.90 -1.87 -0.01; Al -1.87 1.90 -0.01; Al 1.90 1.90 -0.01; Al 0.01 -1.93 2.13; Al -1.93 0.02 2.13; Al 0.01 -1.93 -2.14; Al -1.93 0.02 -2.14; Al 1.96 0.02 2.13; Al 0.01 1.96 2.13; Al 1.96 0.02 -2.14; Al 0.01 1.96 -2.14"}}, "on the Al site": {"solution energy, eV": {"against pure Al": {"r²SCAN": 0.72, "PBEsol": 0.56, "RPBE": 0.52, "optB86b-vdW": 0.56}, "Nb-rich": {"r²SCAN": 0.07, "PBEsol": -0.01, "RPBE": -0.04, "optB86b-vdW": 0.0}, "Al-rich": {"r²SCAN": 0.72, "PBEsol": 0.56, "RPBE": 0.52, "optB86b-vdW": 0.56}}, "agreement": "r²SCAN, PBEsol, RPBE and optB86b-vdW put its value against pure Al from 0.52 to 0.72 eV, a spread of 28% of r²SCAN's value.", "in r²SCAN": {"guest's nearest atoms' distances, Å": {"Al": [2.63, 2.63, 2.63, 2.63, 2.77, 2.77, 2.77, 2.77], "Nb": [2.92, 2.92, 2.92, 2.92]}, "guest's Bader charge, e": -1.01, "guest's Bader volume, Å³": 16.8, "guest's moment, μB": 0.0, "relaxation volume, Å³": -2.2, "those distances in the perfect crystal, Å": {"Al": [2.71, 2.71, 2.71, 2.71, 2.88, 2.88, 2.88, 2.88], "Nb": [2.88, 2.88, 2.88, 2.88]}, "guest's distance from the site, Å": 0.0, "largest move of a host atom, Å": 0.11, "strain energy of the fixed cell, eV": 0.0, "atoms around the guest (x y z from it, Å)": "Al -1.86 1.86 0.00; Al 1.86 1.86 0.00; Al 1.86 -1.86 0.00; Al -1.86 -1.86 0.00; Al 0.00 1.86 -2.05; Al 1.87 0.00 2.05; Al -1.87 0.00 2.05; Al 0.00 -1.87 -2.05; Nb 0.00 1.95 2.18; Nb 0.00 -1.95 2.18; Nb 1.95 0.00 -2.18; Nb -1.95 0.00 -2.18", "each Wyckoff site's energy over the lowest, with the quicker settings, eV": [["2b", 0.26], ["4d", 0.0]]}}}, "compared": {"Nb-rich": {"lowest of these sites": {"r²SCAN": "Al site", "PBEsol": "Al site", "RPBE": "Al site", "optB86b-vdW": "Al site"}, "each route's highest saddle over the guest on its lowest site, eV": {"by Al vacancies": {"r²SCAN": 3.5, "PBEsol": 3.39, "RPBE": 3.04, "optB86b-vdW": 3.18}}}, "Al-rich": {"lowest of these sites": {"r²SCAN": "Nb site", "PBEsol": "Nb site", "RPBE": "Nb site", "optB86b-vdW": "Nb site"}, "each route's highest saddle over the guest on its lowest site, eV": {"by Al vacancies": {"r²SCAN": 4.23, "PBEsol": 3.97, "RPBE": 3.64, "optB86b-vdW": 3.76}}}}, "run_times": ["r²SCAN relaxation of the perfect supercell, in our DFT code (108 atoms): 38 s on 16 vCPUs (AMD EPYC).", "r²SCAN single points at the full cutoff, on the fine mesh with a search for lower electronic states, and on the coarse mesh, in our DFT code, 3 runs (108 atoms): 28 to 37 s each on one H100.", "single points in PBEsol, RPBE, optB86b-vdW, in our DFT code, 3 runs (108 atoms): 11 to 17 s each on one H100.", "relaxations of a reference crystal or molecule in each functional, in our DFT code, 8 runs (1 to 4 atoms): 4 to 59 s each on 8 vCPUs (AMD EPYC, AMD EPYC 9755).", "a search for single sites' forms with the learned potential PET-OMat-S 1.0, which only proposes structures, 2 runs (108 atoms): 48 to 70 s each on 4 vCPUs (Intel Xeon).", "r²SCAN relaxations of one site, in our DFT code, 2 runs (108 atoms): 50 to 169 s each on 8 vCPUs (AMD EPYC 9755)."]}